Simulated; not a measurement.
{"series": "C on the Si site of 4H-SiC in a stack of nitrided SiO₂ on the polar faces of 4H-SiC, by its depth at interface 2, the C face, (000-1), of 4H-SiC under nitrided SiO₂", "what_changes": "its depth, and with it the local bonds and strain, and the potential of any built-in field, which in a glass is an accident of this small cell", "about": "These values are gathered from the members' own records, and the series may have further members that aren't given here. A pair of members is compared in the methods that have both. The methods disagree on it if two put it in opposite orders, each by more than any stated margin, and it's otherwise too close to tell if one is within that margin. Signs are counted likewise. A percentage is null where the mean size is within the margin. Agreement between methods doesn't show that they're right.", "quantities": [{"quantity": "the level +1/0, in eV over the valence edge of 4H-SiC", "methods_and_checks": ["Plane-wave PAW DFT, with waves that fade out about a cutoff of 510 eV and end at 561, the one k-point (¼, ¼, ¼) and 0.01 eV of Gaussian smearing. The meta-GGA r²SCAN and the screened hybrid HSE06 each relaxed all the atoms, at a fixed lattice. Each cell is a periodic stack of 200 to 350 atoms or so, and a charge's images are corrected for in a model of layered dielectrics. Each charge has the lowest form that a search found near that site with the charge kept at the defect. Where a level lies outside the stack's gap, one of its charges is only metastable, and may lie several eV over a form that gives its carrier to the bands. A layer's band edges are calculated apart, in the same functional on a k-mesh, and lined up by the potential at its inner atoms. They are the bulk material's, and lack a thin layer's confinement, though a monolayer's are those of the lone sheet. A crystal's have r²SCAN's shift from spin–orbit coupling, which nothing else has, and a glass's lie in the tails of its bands. Against 10 measured levels of dangling bonds at Si and SiC under SiO₂, HSE06 was 0.58 eV off on average (28% of the gap). That failed our check, as it did no better between like cases than predicting no change. On Si its +1/0 levels were on average 0.31 eV too low (28%), and its 0/−1 levels 0.13 eV too high (12%). On SiC those of a C adatom over a second-layer C, which may not be the measured centre, were 2.01 eV too high (62%). On the hollow site, which was tried afterwards, its +1/0 level was 0.43 eV too low (13%), and its 0/−1 level 0.92 eV too high (28%). Against 46 measured levels of main-group defects in bulk crystals, placed in the middle of such stacks' channels, HSE06 gave a value for 43, and was 0.13 eV off on average (7% of the gap). That missed our marks, but beat predicting no change between like cases. Against 24 measured levels of transition metals placed likewise, HSE06 was 0.18 eV off on average (13% of the gap). That passed our check. Against 9 measured levels in insulators, which are less surely assigned, HSE06 gave a value for 7, and was 0.54 eV off on average (8% of the insulator's calculated gap), mostly too low. That missed our marks, but beat predicting no change between like cases. Against 36 measured valence offsets at insulators, HSE06 was 0.73 eV off on average (36% of their size), mostly too low. That missed our marks, but beat predicting no change between like cases. HSE06's isotropic hyperfine couplings were a median of 22% from 9 measured ones. That missed our marks, but beat predicting no change between like cases."], "members": [{"member": "1.1 Å into the 4H-SiC from interface 2, the C face, (000-1), of 4H-SiC under nitrided SiO₂ (at Si30, which was bonded to two C and two N)", "note": "In HSE06 these atoms have left their sites in the clean stack, by up to 2.4 Å: in charge +2, +1 and 0, C4. The energies and levels of such a charge include that rearrangement. In HSE06's charge +2 the defect's rebonding has left Si21 short of a bond, about 4 Å away and 1.5 Å into the 4H-SiC from interface 2, the C face, (000-1), of 4H-SiC under nitrided SiO₂. A carrier on such an atom counts as staying at the defect, but the place given and the model of the images don't follow it there. A cell of twice the area moves HSE06's energy of charge +2 by -0.16 eV, so the values aren't converged to better than that.", "HSE06": 1.26, "HISS": 1.78, "TASK": 0.74, "r²SCAN": 0.85}, {"member": "3.9 Å into the 4H-SiC from interface 2, the C face, (000-1), of 4H-SiC under nitrided SiO₂ (at Si60, which was bonded to four C)", "HSE06": -0.28, "HISS": 0.03, "TASK": -0.5, "r²SCAN": -0.44}], "agreement": {"margin": 0.05, "HISS against HSE06": {"on_each_member's_sign": {"agree": 1, "disagree": 0, "too_close_to_tell": 1}, "on_each_pair's_order": {"agree": 1, "disagree": 0}, "mean_difference": 0.415, "mean_absolute_difference_as_percent_of_the_mean_size": 53.9, "mean_absolute_difference_in_changes_between_members_as_percent_of_their_mean_size": 13.6}, "TASK against HSE06": {"on_each_member's_sign": {"agree": 2, "disagree": 0}, "on_each_pair's_order": {"agree": 1, "disagree": 0}, "mean_difference": -0.37, "mean_absolute_difference_as_percent_of_the_mean_size": 48.1, "mean_absolute_difference_in_changes_between_members_as_percent_of_their_mean_size": 19.5}, "r²SCAN against HSE06": {"on_each_member's_sign": {"agree": 2, "disagree": 0}, "on_each_pair's_order": {"agree": 1, "disagree": 0}, "mean_difference": -0.285, "mean_absolute_difference_as_percent_of_the_mean_size": 37.0, "mean_absolute_difference_in_changes_between_members_as_percent_of_their_mean_size": 16.2}}}, {"quantity": "the level 0/−1, in eV over the valence edge of 4H-SiC", "methods_and_checks": ["Plane-wave PAW DFT, with waves that fade out about a cutoff of 510 eV and end at 561, the one k-point (¼, ¼, ¼) and 0.01 eV of Gaussian smearing. The meta-GGA r²SCAN and the screened hybrid HSE06 each relaxed all the atoms, at a fixed lattice. Each cell is a periodic stack of 200 to 350 atoms or so, and a charge's images are corrected for in a model of layered dielectrics. Each charge has the lowest form that a search found near that site with the charge kept at the defect. Where a level lies outside the stack's gap, one of its charges is only metastable, and may lie several eV over a form that gives its carrier to the bands. A layer's band edges are calculated apart, in the same functional on a k-mesh, and lined up by the potential at its inner atoms. They are the bulk material's, and lack a thin layer's confinement, though a monolayer's are those of the lone sheet. A crystal's have r²SCAN's shift from spin–orbit coupling, which nothing else has, and a glass's lie in the tails of its bands. Against 10 measured levels of dangling bonds at Si and SiC under SiO₂, HSE06 was 0.58 eV off on average (28% of the gap). That failed our check, as it did no better between like cases than predicting no change. On Si its +1/0 levels were on average 0.31 eV too low (28%), and its 0/−1 levels 0.13 eV too high (12%). On SiC those of a C adatom over a second-layer C, which may not be the measured centre, were 2.01 eV too high (62%). On the hollow site, which was tried afterwards, its +1/0 level was 0.43 eV too low (13%), and its 0/−1 level 0.92 eV too high (28%). Against 46 measured levels of main-group defects in bulk crystals, placed in the middle of such stacks' channels, HSE06 gave a value for 43, and was 0.13 eV off on average (7% of the gap). That missed our marks, but beat predicting no change between like cases. Against 24 measured levels of transition metals placed likewise, HSE06 was 0.18 eV off on average (13% of the gap). That passed our check. Against 9 measured levels in insulators, which are less surely assigned, HSE06 gave a value for 7, and was 0.54 eV off on average (8% of the insulator's calculated gap), mostly too low. That missed our marks, but beat predicting no change between like cases. Against 36 measured valence offsets at insulators, HSE06 was 0.73 eV off on average (36% of their size), mostly too low. That missed our marks, but beat predicting no change between like cases. HSE06's isotropic hyperfine couplings were a median of 22% from 9 measured ones. That missed our marks, but beat predicting no change between like cases."], "members": [{"member": "1.1 Å into the 4H-SiC from interface 2, the C face, (000-1), of 4H-SiC under nitrided SiO₂ (at Si30, which was bonded to two C and two N)", "note": "In HSE06 these atoms have left their sites in the clean stack, by up to 2.4 Å: in charge +2, +1 and 0, C4. The energies and levels of such a charge include that rearrangement. In HSE06's charge +2 the defect's rebonding has left Si21 short of a bond, about 4 Å away and 1.5 Å into the 4H-SiC from interface 2, the C face, (000-1), of 4H-SiC under nitrided SiO₂. A carrier on such an atom counts as staying at the defect, but the place given and the model of the images don't follow it there. A cell of twice the area moves HSE06's energy of charge +2 by -0.16 eV, so the values aren't converged to better than that.", "HSE06": 1.8, "HISS": 1.8, "TASK": 1.36, "r²SCAN": 1.17}, {"member": "3.9 Å into the 4H-SiC from interface 2, the C face, (000-1), of 4H-SiC under nitrided SiO₂ (at Si60, which was bonded to four C)", "note": "In HSE06 these two charges are never the lowest together.", "HSE06": 3.71, "HISS": 4.12, "TASK": 3.23, "r²SCAN": 3.1}], "agreement": {"margin": 0.05, "HISS against HSE06": {"on_each_member's_sign": {"agree": 2, "disagree": 0}, "on_each_pair's_order": {"agree": 1, "disagree": 0}, "mean_difference": 0.205, "mean_absolute_difference_as_percent_of_the_mean_size": 7.4, "mean_absolute_difference_in_changes_between_members_as_percent_of_their_mean_size": 21.5}, "TASK against HSE06": {"on_each_member's_sign": {"agree": 2, "disagree": 0}, "on_each_pair's_order": {"agree": 1, "disagree": 0}, "mean_difference": -0.46, "mean_absolute_difference_as_percent_of_the_mean_size": 16.7, "mean_absolute_difference_in_changes_between_members_as_percent_of_their_mean_size": 2.1}, "r²SCAN against HSE06": {"on_each_member's_sign": {"agree": 2, "disagree": 0}, "on_each_pair's_order": {"agree": 1, "disagree": 0}, "mean_difference": -0.62, "mean_absolute_difference_as_percent_of_the_mean_size": 22.5, "mean_absolute_difference_in_changes_between_members_as_percent_of_their_mean_size": 1.0}}}, {"quantity": "the level −1/−2, in eV over the valence edge of 4H-SiC", "methods_and_checks": ["Plane-wave PAW DFT, with waves that fade out about a cutoff of 510 eV and end at 561, the one k-point (¼, ¼, ¼) and 0.01 eV of Gaussian smearing. The meta-GGA r²SCAN and the screened hybrid HSE06 each relaxed all the atoms, at a fixed lattice. Each cell is a periodic stack of 200 to 350 atoms or so, and a charge's images are corrected for in a model of layered dielectrics. Each charge has the lowest form that a search found near that site with the charge kept at the defect. Where a level lies outside the stack's gap, one of its charges is only metastable, and may lie several eV over a form that gives its carrier to the bands. A layer's band edges are calculated apart, in the same functional on a k-mesh, and lined up by the potential at its inner atoms. They are the bulk material's, and lack a thin layer's confinement, though a monolayer's are those of the lone sheet. A crystal's have r²SCAN's shift from spin–orbit coupling, which nothing else has, and a glass's lie in the tails of its bands. Against 10 measured levels of dangling bonds at Si and SiC under SiO₂, HSE06 was 0.58 eV off on average (28% of the gap). That failed our check, as it did no better between like cases than predicting no change. On Si its +1/0 levels were on average 0.31 eV too low (28%), and its 0/−1 levels 0.13 eV too high (12%). On SiC those of a C adatom over a second-layer C, which may not be the measured centre, were 2.01 eV too high (62%). On the hollow site, which was tried afterwards, its +1/0 level was 0.43 eV too low (13%), and its 0/−1 level 0.92 eV too high (28%). Against 46 measured levels of main-group defects in bulk crystals, placed in the middle of such stacks' channels, HSE06 gave a value for 43, and was 0.13 eV off on average (7% of the gap). That missed our marks, but beat predicting no change between like cases. Against 24 measured levels of transition metals placed likewise, HSE06 was 0.18 eV off on average (13% of the gap). That passed our check. Against 9 measured levels in insulators, which are less surely assigned, HSE06 gave a value for 7, and was 0.54 eV off on average (8% of the insulator's calculated gap), mostly too low. That missed our marks, but beat predicting no change between like cases. Against 36 measured valence offsets at insulators, HSE06 was 0.73 eV off on average (36% of their size), mostly too low. That missed our marks, but beat predicting no change between like cases. HSE06's isotropic hyperfine couplings were a median of 22% from 9 measured ones. That missed our marks, but beat predicting no change between like cases."], "members": [{"member": "1.1 Å into the 4H-SiC from interface 2, the C face, (000-1), of 4H-SiC under nitrided SiO₂ (at Si30, which was bonded to two C and two N)", "note": "In HSE06 these atoms have left their sites in the clean stack, by up to 2.4 Å: in charge +2, +1 and 0, C4. The energies and levels of such a charge include that rearrangement. In HSE06's charge +2 the defect's rebonding has left Si21 short of a bond, about 4 Å away and 1.5 Å into the 4H-SiC from interface 2, the C face, (000-1), of 4H-SiC under nitrided SiO₂. A carrier on such an atom counts as staying at the defect, but the place given and the model of the images don't follow it there. A cell of twice the area moves HSE06's energy of charge +2 by -0.16 eV, so the values aren't converged to better than that.", "HSE06": 2.35, "HISS": 2.76, "TASK": 2.16, "r²SCAN": 2.02}, {"member": "3.9 Å into the 4H-SiC from interface 2, the C face, (000-1), of 4H-SiC under nitrided SiO₂ (at Si60, which was bonded to four C)", "note": "In HSE06 these two charges are never the lowest together.", "HSE06": 3.02, "HISS": 3.45, "TASK": 2.65, "r²SCAN": 2.65}], "agreement": {"margin": 0.05, "HISS against HSE06": {"on_each_member's_sign": {"agree": 2, "disagree": 0}, "on_each_pair's_order": {"agree": 1, "disagree": 0}, "mean_difference": 0.42, "mean_absolute_difference_as_percent_of_the_mean_size": 15.6, "mean_absolute_difference_in_changes_between_members_as_percent_of_their_mean_size": 3.0}, "TASK against HSE06": {"on_each_member's_sign": {"agree": 2, "disagree": 0}, "on_each_pair's_order": {"agree": 1, "disagree": 0}, "mean_difference": -0.28, "mean_absolute_difference_as_percent_of_the_mean_size": 10.4, "mean_absolute_difference_in_changes_between_members_as_percent_of_their_mean_size": 26.9}, "r²SCAN against HSE06": {"on_each_member's_sign": {"agree": 2, "disagree": 0}, "on_each_pair's_order": {"agree": 1, "disagree": 0}, "mean_difference": -0.35, "mean_absolute_difference_as_percent_of_the_mean_size": 13.0, "mean_absolute_difference_in_changes_between_members_as_percent_of_their_mean_size": 6.0}}}, {"quantity": "the formation energy of charge +1, in eV, with atoms exchanged with their elements and the Fermi level at the valence edge of 4H-SiC", "methods_and_checks": ["Plane-wave PAW DFT, with waves that fade out about a cutoff of 510 eV and end at 561, the one k-point (¼, ¼, ¼) and 0.01 eV of Gaussian smearing. The meta-GGA r²SCAN and the screened hybrid HSE06 each relaxed all the atoms, at a fixed lattice. Each cell is a periodic stack of 200 to 350 atoms or so, and a charge's images are corrected for in a model of layered dielectrics. Each charge has the lowest form that a search found near that site with the charge kept at the defect. Where a level lies outside the stack's gap, one of its charges is only metastable, and may lie several eV over a form that gives its carrier to the bands. A layer's band edges are calculated apart, in the same functional on a k-mesh, and lined up by the potential at its inner atoms. They are the bulk material's, and lack a thin layer's confinement, though a monolayer's are those of the lone sheet. A crystal's have r²SCAN's shift from spin–orbit coupling, which nothing else has, and a glass's lie in the tails of its bands. Against 10 measured levels of dangling bonds at Si and SiC under SiO₂, HSE06 was 0.58 eV off on average (28% of the gap). That failed our check, as it did no better between like cases than predicting no change. On Si its +1/0 levels were on average 0.31 eV too low (28%), and its 0/−1 levels 0.13 eV too high (12%). On SiC those of a C adatom over a second-layer C, which may not be the measured centre, were 2.01 eV too high (62%). On the hollow site, which was tried afterwards, its +1/0 level was 0.43 eV too low (13%), and its 0/−1 level 0.92 eV too high (28%). Against 46 measured levels of main-group defects in bulk crystals, placed in the middle of such stacks' channels, HSE06 gave a value for 43, and was 0.13 eV off on average (7% of the gap). That missed our marks, but beat predicting no change between like cases. Against 24 measured levels of transition metals placed likewise, HSE06 was 0.18 eV off on average (13% of the gap). That passed our check. Against 9 measured levels in insulators, which are less surely assigned, HSE06 gave a value for 7, and was 0.54 eV off on average (8% of the insulator's calculated gap), mostly too low. That missed our marks, but beat predicting no change between like cases. Against 36 measured valence offsets at insulators, HSE06 was 0.73 eV off on average (36% of their size), mostly too low. That missed our marks, but beat predicting no change between like cases. HSE06's isotropic hyperfine couplings were a median of 22% from 9 measured ones. That missed our marks, but beat predicting no change between like cases."], "members": [{"member": "1.1 Å into the 4H-SiC from interface 2, the C face, (000-1), of 4H-SiC under nitrided SiO₂ (at Si30, which was bonded to two C and two N)", "note": "In HSE06 these atoms have left their sites in the clean stack, by up to 2.4 Å: in charge +2, +1 and 0, C4. The energies and levels of such a charge include that rearrangement. In HSE06's charge +2 the defect's rebonding has left Si21 short of a bond, about 4 Å away and 1.5 Å into the 4H-SiC from interface 2, the C face, (000-1), of 4H-SiC under nitrided SiO₂. A carrier on such an atom counts as staying at the defect, but the place given and the model of the images don't follow it there. A cell of twice the area moves HSE06's energy of charge +2 by -0.16 eV, so the values aren't converged to better than that.", "HSE06": 3.87, "HISS": 3.86, "r²SCAN": 4.25}, {"member": "3.9 Å into the 4H-SiC from interface 2, the C face, (000-1), of 4H-SiC under nitrided SiO₂ (at Si60, which was bonded to four C)", "HSE06": 4.28, "HISS": 4.33, "r²SCAN": 4.49}], "agreement": {"margin": 0.05, "all methods": {"on_each_member's_sign": {"agree": 2, "disagree": 0}, "on_each_pair's_order": {"agree": 1, "disagree": 0}}, "HISS against HSE06": {"on_each_member's_sign": {"agree": 2, "disagree": 0}, "on_each_pair's_order": {"agree": 1, "disagree": 0}, "mean_difference": 0.02, "mean_absolute_difference_as_percent_of_the_mean_size": 0.7, "mean_absolute_difference_in_changes_between_members_as_percent_of_their_mean_size": 14.6}, "r²SCAN against HSE06": {"on_each_member's_sign": {"agree": 2, "disagree": 0}, "on_each_pair's_order": {"agree": 1, "disagree": 0}, "mean_difference": 0.295, "mean_absolute_difference_as_percent_of_the_mean_size": 7.2, "mean_absolute_difference_in_changes_between_members_as_percent_of_their_mean_size": 41.5}}}, {"quantity": "the formation energy of charge 0, in eV, with atoms exchanged with their elements", "methods_and_checks": ["Plane-wave PAW DFT, with waves that fade out about a cutoff of 510 eV and end at 561, the one k-point (¼, ¼, ¼) and 0.01 eV of Gaussian smearing. The meta-GGA r²SCAN and the screened hybrid HSE06 each relaxed all the atoms, at a fixed lattice. Each cell is a periodic stack of 200 to 350 atoms or so, and a charge's images are corrected for in a model of layered dielectrics. Each charge has the lowest form that a search found near that site with the charge kept at the defect. Where a level lies outside the stack's gap, one of its charges is only metastable, and may lie several eV over a form that gives its carrier to the bands. A layer's band edges are calculated apart, in the same functional on a k-mesh, and lined up by the potential at its inner atoms. They are the bulk material's, and lack a thin layer's confinement, though a monolayer's are those of the lone sheet. A crystal's have r²SCAN's shift from spin–orbit coupling, which nothing else has, and a glass's lie in the tails of its bands. Against 10 measured levels of dangling bonds at Si and SiC under SiO₂, HSE06 was 0.58 eV off on average (28% of the gap). That failed our check, as it did no better between like cases than predicting no change. On Si its +1/0 levels were on average 0.31 eV too low (28%), and its 0/−1 levels 0.13 eV too high (12%). On SiC those of a C adatom over a second-layer C, which may not be the measured centre, were 2.01 eV too high (62%). On the hollow site, which was tried afterwards, its +1/0 level was 0.43 eV too low (13%), and its 0/−1 level 0.92 eV too high (28%). Against 46 measured levels of main-group defects in bulk crystals, placed in the middle of such stacks' channels, HSE06 gave a value for 43, and was 0.13 eV off on average (7% of the gap). That missed our marks, but beat predicting no change between like cases. Against 24 measured levels of transition metals placed likewise, HSE06 was 0.18 eV off on average (13% of the gap). That passed our check. Against 9 measured levels in insulators, which are less surely assigned, HSE06 gave a value for 7, and was 0.54 eV off on average (8% of the insulator's calculated gap), mostly too low. That missed our marks, but beat predicting no change between like cases. Against 36 measured valence offsets at insulators, HSE06 was 0.73 eV off on average (36% of their size), mostly too low. That missed our marks, but beat predicting no change between like cases. HSE06's isotropic hyperfine couplings were a median of 22% from 9 measured ones. That missed our marks, but beat predicting no change between like cases."], "members": [{"member": "1.1 Å into the 4H-SiC from interface 2, the C face, (000-1), of 4H-SiC under nitrided SiO₂ (at Si30, which was bonded to two C and two N)", "note": "In HSE06 these atoms have left their sites in the clean stack, by up to 2.4 Å: in charge +2, +1 and 0, C4. The energies and levels of such a charge include that rearrangement. In HSE06's charge +2 the defect's rebonding has left Si21 short of a bond, about 4 Å away and 1.5 Å into the 4H-SiC from interface 2, the C face, (000-1), of 4H-SiC under nitrided SiO₂. A carrier on such an atom counts as staying at the defect, but the place given and the model of the images don't follow it there. A cell of twice the area moves HSE06's energy of charge +2 by -0.16 eV, so the values aren't converged to better than that.", "HSE06": 5.14, "HISS": 5.64, "r²SCAN": 5.1}, {"member": "3.9 Å into the 4H-SiC from interface 2, the C face, (000-1), of 4H-SiC under nitrided SiO₂ (at Si60, which was bonded to four C)", "HSE06": 4.01, "HISS": 4.36, "r²SCAN": 4.05}, {"member": "6.4 Å into the 4H-SiC from interface 2, the C face, (000-1), of 4H-SiC under nitrided SiO₂ (at Si90, which was bonded to four C)", "HSE06": 3.84, "HISS": 4.19, "r²SCAN": 3.89}], "agreement": {"margin": 0.05, "all methods": {"on_each_member's_sign": {"agree": 3, "disagree": 0}, "on_each_pair's_order": {"agree": 3, "disagree": 0}}, "HISS against HSE06": {"on_each_member's_sign": {"agree": 3, "disagree": 0}, "on_each_pair's_order": {"agree": 3, "disagree": 0}, "mean_difference": 0.4, "mean_absolute_difference_as_percent_of_the_mean_size": 9.2, "mean_absolute_difference_in_changes_between_members_as_percent_of_their_mean_size": 11.5}, "r²SCAN against HSE06": {"on_each_member's_sign": {"agree": 3, "disagree": 0}, "on_each_pair's_order": {"agree": 3, "disagree": 0}, "mean_difference": 0.0167, "mean_absolute_difference_as_percent_of_the_mean_size": 1.0, "mean_absolute_difference_in_changes_between_members_as_percent_of_their_mean_size": 6.9}}}, {"quantity": "the formation energy of charge −1, in eV, with atoms exchanged with their elements and the Fermi level at the valence edge of 4H-SiC", "methods_and_checks": ["Plane-wave PAW DFT, with waves that fade out about a cutoff of 510 eV and end at 561, the one k-point (¼, ¼, ¼) and 0.01 eV of Gaussian smearing. The meta-GGA r²SCAN and the screened hybrid HSE06 each relaxed all the atoms, at a fixed lattice. Each cell is a periodic stack of 200 to 350 atoms or so, and a charge's images are corrected for in a model of layered dielectrics. Each charge has the lowest form that a search found near that site with the charge kept at the defect. Where a level lies outside the stack's gap, one of its charges is only metastable, and may lie several eV over a form that gives its carrier to the bands. A layer's band edges are calculated apart, in the same functional on a k-mesh, and lined up by the potential at its inner atoms. They are the bulk material's, and lack a thin layer's confinement, though a monolayer's are those of the lone sheet. A crystal's have r²SCAN's shift from spin–orbit coupling, which nothing else has, and a glass's lie in the tails of its bands. Against 10 measured levels of dangling bonds at Si and SiC under SiO₂, HSE06 was 0.58 eV off on average (28% of the gap). That failed our check, as it did no better between like cases than predicting no change. On Si its +1/0 levels were on average 0.31 eV too low (28%), and its 0/−1 levels 0.13 eV too high (12%). On SiC those of a C adatom over a second-layer C, which may not be the measured centre, were 2.01 eV too high (62%). On the hollow site, which was tried afterwards, its +1/0 level was 0.43 eV too low (13%), and its 0/−1 level 0.92 eV too high (28%). Against 46 measured levels of main-group defects in bulk crystals, placed in the middle of such stacks' channels, HSE06 gave a value for 43, and was 0.13 eV off on average (7% of the gap). That missed our marks, but beat predicting no change between like cases. Against 24 measured levels of transition metals placed likewise, HSE06 was 0.18 eV off on average (13% of the gap). That passed our check. Against 9 measured levels in insulators, which are less surely assigned, HSE06 gave a value for 7, and was 0.54 eV off on average (8% of the insulator's calculated gap), mostly too low. That missed our marks, but beat predicting no change between like cases. Against 36 measured valence offsets at insulators, HSE06 was 0.73 eV off on average (36% of their size), mostly too low. That missed our marks, but beat predicting no change between like cases. HSE06's isotropic hyperfine couplings were a median of 22% from 9 measured ones. That missed our marks, but beat predicting no change between like cases."], "members": [{"member": "1.1 Å into the 4H-SiC from interface 2, the C face, (000-1), of 4H-SiC under nitrided SiO₂ (at Si30, which was bonded to two C and two N)", "note": "In HSE06 these atoms have left their sites in the clean stack, by up to 2.4 Å: in charge +2, +1 and 0, C4. The energies and levels of such a charge include that rearrangement. In HSE06's charge +2 the defect's rebonding has left Si21 short of a bond, about 4 Å away and 1.5 Å into the 4H-SiC from interface 2, the C face, (000-1), of 4H-SiC under nitrided SiO₂. A carrier on such an atom counts as staying at the defect, but the place given and the model of the images don't follow it there. A cell of twice the area moves HSE06's energy of charge +2 by -0.16 eV, so the values aren't converged to better than that.", "HSE06": 6.93, "HISS": 7.45, "r²SCAN": 6.27}, {"member": "3.9 Å into the 4H-SiC from interface 2, the C face, (000-1), of 4H-SiC under nitrided SiO₂ (at Si60, which was bonded to four C)", "HSE06": 7.72, "HISS": 8.48, "r²SCAN": 7.15}], "agreement": {"margin": 0.05, "all methods": {"on_each_member's_sign": {"agree": 2, "disagree": 0}, "on_each_pair's_order": {"agree": 1, "disagree": 0}}, "HISS against HSE06": {"on_each_member's_sign": {"agree": 2, "disagree": 0}, "on_each_pair's_order": {"agree": 1, "disagree": 0}, "mean_difference": 0.64, "mean_absolute_difference_as_percent_of_the_mean_size": 8.7, "mean_absolute_difference_in_changes_between_members_as_percent_of_their_mean_size": 30.4}, "r²SCAN against HSE06": {"on_each_member's_sign": {"agree": 2, "disagree": 0}, "on_each_pair's_order": {"agree": 1, "disagree": 0}, "mean_difference": -0.615, "mean_absolute_difference_as_percent_of_the_mean_size": 8.4, "mean_absolute_difference_in_changes_between_members_as_percent_of_their_mean_size": 11.4}}}, {"quantity": "the formation energy of charge −2, in eV, with atoms exchanged with their elements and the Fermi level at the valence edge of 4H-SiC", "methods_and_checks": ["Plane-wave PAW DFT, with waves that fade out about a cutoff of 510 eV and end at 561, the one k-point (¼, ¼, ¼) and 0.01 eV of Gaussian smearing. The meta-GGA r²SCAN and the screened hybrid HSE06 each relaxed all the atoms, at a fixed lattice. Each cell is a periodic stack of 200 to 350 atoms or so, and a charge's images are corrected for in a model of layered dielectrics. Each charge has the lowest form that a search found near that site with the charge kept at the defect. Where a level lies outside the stack's gap, one of its charges is only metastable, and may lie several eV over a form that gives its carrier to the bands. A layer's band edges are calculated apart, in the same functional on a k-mesh, and lined up by the potential at its inner atoms. They are the bulk material's, and lack a thin layer's confinement, though a monolayer's are those of the lone sheet. A crystal's have r²SCAN's shift from spin–orbit coupling, which nothing else has, and a glass's lie in the tails of its bands. Against 10 measured levels of dangling bonds at Si and SiC under SiO₂, HSE06 was 0.58 eV off on average (28% of the gap). That failed our check, as it did no better between like cases than predicting no change. On Si its +1/0 levels were on average 0.31 eV too low (28%), and its 0/−1 levels 0.13 eV too high (12%). On SiC those of a C adatom over a second-layer C, which may not be the measured centre, were 2.01 eV too high (62%). On the hollow site, which was tried afterwards, its +1/0 level was 0.43 eV too low (13%), and its 0/−1 level 0.92 eV too high (28%). Against 46 measured levels of main-group defects in bulk crystals, placed in the middle of such stacks' channels, HSE06 gave a value for 43, and was 0.13 eV off on average (7% of the gap). That missed our marks, but beat predicting no change between like cases. Against 24 measured levels of transition metals placed likewise, HSE06 was 0.18 eV off on average (13% of the gap). That passed our check. Against 9 measured levels in insulators, which are less surely assigned, HSE06 gave a value for 7, and was 0.54 eV off on average (8% of the insulator's calculated gap), mostly too low. That missed our marks, but beat predicting no change between like cases. Against 36 measured valence offsets at insulators, HSE06 was 0.73 eV off on average (36% of their size), mostly too low. That missed our marks, but beat predicting no change between like cases. HSE06's isotropic hyperfine couplings were a median of 22% from 9 measured ones. That missed our marks, but beat predicting no change between like cases."], "members": [{"member": "1.1 Å into the 4H-SiC from interface 2, the C face, (000-1), of 4H-SiC under nitrided SiO₂ (at Si30, which was bonded to two C and two N)", "note": "In HSE06 these atoms have left their sites in the clean stack, by up to 2.4 Å: in charge +2, +1 and 0, C4. The energies and levels of such a charge include that rearrangement. In HSE06's charge +2 the defect's rebonding has left Si21 short of a bond, about 4 Å away and 1.5 Å into the 4H-SiC from interface 2, the C face, (000-1), of 4H-SiC under nitrided SiO₂. A carrier on such an atom counts as staying at the defect, but the place given and the model of the images don't follow it there. A cell of twice the area moves HSE06's energy of charge +2 by -0.16 eV, so the values aren't converged to better than that.", "HSE06": 9.29, "HISS": 10.2, "r²SCAN": 8.29}, {"member": "3.9 Å into the 4H-SiC from interface 2, the C face, (000-1), of 4H-SiC under nitrided SiO₂ (at Si60, which was bonded to four C)", "HSE06": 10.74, "HISS": 11.93, "r²SCAN": 9.79}], "agreement": {"margin": 0.05, "all methods": {"on_each_member's_sign": {"agree": 2, "disagree": 0}, "on_each_pair's_order": {"agree": 1, "disagree": 0}}, "HISS against HSE06": {"on_each_member's_sign": {"agree": 2, "disagree": 0}, "on_each_pair's_order": {"agree": 1, "disagree": 0}, "mean_difference": 1.05, "mean_absolute_difference_as_percent_of_the_mean_size": 10.5, "mean_absolute_difference_in_changes_between_members_as_percent_of_their_mean_size": 19.3}, "r²SCAN against HSE06": {"on_each_member's_sign": {"agree": 2, "disagree": 0}, "on_each_pair's_order": {"agree": 1, "disagree": 0}, "mean_difference": -0.975, "mean_absolute_difference_as_percent_of_the_mean_size": 9.7, "mean_absolute_difference_in_changes_between_members_as_percent_of_their_mean_size": 3.4}}}]}